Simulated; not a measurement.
{"formula": "Nb14VSn", "space_group": "P4/mmm", "property": "magnetic ground state among collinear orders", "method": {"name": "r²SCAN", "program": "dft", "known_error": "On metals of V to Ni other than oxides and halides in our tests, it told rightly whether a magnet has a net moment or is an antiferromagnet in 82 of 96, made strong magnets' net moments 14% too large on average, and gave moments to 13 of 22 that have no magnetic order. Its competing phases and elements may have used any of our builds. Put on one zero, their energies agreed within 0.13 meV per atom in nine of ten, but about one magnetic run in fifty ended in another state."}, "notes": ["The moments are spins alone, and a site's is that within a sphere whose radius is about 0.4 of its atom's shortest bond.", "A label such as Nb5 counts that element's sites, in the structure's order.", "The values with spin–orbit coupling rest on a further run, with no atom moved and the spins started along c. All the others leave it out.", "Plain r²SCAN's moments in the antiferromagnetic metals that we tested were about right where the measured ones are large, but 1 to 2 μB too high where those are about 2 μB or less. Plain r²SCAN also gives moments, small or large, to many metals that have no magnetic order."], "caution": "Some of these results are doubtful; see the notes after them.", "values": {"magnetic_order": "antiferromagnetic", "kind_of_order_is_decided_in_this_method": false, "net_moment_μB_per_formula_unit": 0.0, "site_moments_μB": {"Nb5": [0.08, -0.08], "V": [1.4, -1.4]}, "with_spin_orbit": {"sizes_of_spin_moments_μB": {"V": 1.37}}, "without_it_on_the_same_k_points": {"sizes_of_spin_moments_μB": {"V": 1.37}}, "list_of_orders": [{"order": "spins opposed in none of the V–V pairs at 6.59 Å and all at 6.61 Å (0.9 μB on V)", "energy_meV_per_magnetic_atom": -11.6}, {"order": "spins opposed in all of the V–V pairs at 6.59 Å and half at 6.61 Å (0.9 μB on V)", "energy_meV_per_magnetic_atom": -10.6}, {"order": "the ground state's order (spins opposed in all of the V–V pairs at 6.59 Å and all at 6.61 Å)", "energy_meV_per_magnetic_atom": -10.3}, {"order": "no moments", "energy_meV_per_magnetic_atom": 0.0}, {"order": "parallel spins (0.3 μB on V)", "energy_meV_per_magnetic_atom": 0}]}, "structure": {"cell": {"a": 6.62, "c": 6.585}, "sites": [["Nb", "1a", 0, 0, 0], ["Nb", "1c", 0.5, 0.5, 0], ["Nb", "2e", 0, 0.5, 0.5], ["Nb", "2f", 0, 0.5, 0], ["Nb", "8r", 0.2427, 0.2427, 0.2458], ["V", "1b", 0, 0, 0.5], ["Sn", "1d", 0.5, 0.5, 0.5]], "relaxed_in": "r²SCAN", "starting_structure": "a calculated one from the Alexandria database"}, "ground_state": {"method": "r²SCAN", "program": "dft", "energy_above_hull_meV_per_atom": 40}, "notes_on_the_results": {"notes": ["By their coarse meshes of k-points, the list's energies can be several meV off.", "The magnetic order is undecided, since the orders that were compared may have ended in different structures or states. The values are for the one that ends lowest. Spins are opposed in all of the V–V pairs at 6.59 Å and in all at 6.62 Å. The spins form alternating (111) layers, 3.8 Å apart.", "This is the lowest state found from eight collinear starts. The list's distances and energies, per V, are from rougher runs with fewer k-points, on the structure relaxed from parallel spins. With the two compared states relaxed and with the full k-points, this state lies 64 meV per V below parallel spins. The order that is lowest in the list has no final run to set against this one, so the pattern of the opposed spins is in doubt. The list leaves out further states, from +19.9 up.", "The spins lie far apart for so large a coupling. So the final difference probably comes from a distortion or a state that only one of the orders reached."]}}